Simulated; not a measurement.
{"formula": "Y2FePt3Si4", "space_group": "P-4m2", "property": "relaxed structure and formation energy", "method": {"name": "r²SCAN", "program": "dft", "known_error": "On magnetic metals in our tests, it missed measured formation enthalpies by 0.08 eV per atom and volumes by 2% on average. Its competing phases and elements may have used any of our builds. Put on one zero, their energies agreed within 0.13 meV per atom in nine of ten, but about one magnetic run in fifty ended in another state."}, "notes": ["A learned potential took the relaxation's first steps, and DFT finished it. No distortion of lower symmetry was looked for, except any that an order of spins or orbitals brings, so the crystal may be unstable against one.", "The values with spin–orbit coupling rest on a further run, with no atom moved and the spins started along c. All the others leave it out.", "The hull is built from a list of measured and predicted phases of these elements, in the same method. Most of those were relaxed by a learned potential and then loosely by DFT, which in a few left the potential's cell as it was.", "In our tests the cohesive energies of 22 transition metals missed by 0.4 eV per atom on average, and a compound carries its elements' errors in proportion.", "The states at the Fermi level are averaged over about 0.1 eV.", "A label such as Pt1 counts that element's sites, in the structure's order.", "The formation energy is relative to hcp Y (ferromagnetic in r²SCAN, unlike the real metal; the moments lower that metal by about 40 meV per Y atom), ferromagnetic bcc Fe, fcc Pt and diamond Si.", "Our list of phases has no other structure of this formula, so none was compared.", "r²SCAN puts the magnetic metals Cr, Fe and Co too low in energy beside many of their compounds, so one that has been made can seem unstable, most of all where that element is among its competing phases. In our tests, the formation energies of CoSb, Co₂P, Zr₂Co, HfCo₂, FeGe, FeSi and Cr₃Si lay about 0.1 to 0.2 eV per atom above measured ones, but those of Pt's alloys with Cr or Fe (CrPt₃, FePt, FePt₃ and Fe₃Pt) lay about as far below.", "r²SCAN can give a metal moments that are too large, or that the real one lacks, and can choose the wrong order."], "structure": {"cell": {"a": 4.098, "c": 9.982}, "sites": [["Y", "2g", 0, 0.5, 0.2487], ["Fe", "1a", 0, 0, 0], ["Pt", "1b", 0.5, 0.5, 0], ["Pt", "2g", 0, 0.5, 0.6281], ["Si", "1c", 0.5, 0.5, 0.5], ["Si", "1d", 0, 0, 0.5], ["Si", "2g", 0, 0.5, 0.8704]], "relaxed_in": "r²SCAN", "before_relaxation": {"source": "a calculated one from the Alexandria database", "space_group": "P-4m2", "cell": {"a": 4.091, "c": 10.034}, "sites": [["Y", "2g", 0, 0.5, 0.2469], ["Fe", "1a", 0, 0, 0], ["Pt", "1b", 0.5, 0.5, 0], ["Pt", "2g", 0, 0.5, 0.6313], ["Si", "1c", 0.5, 0.5, 0.5], ["Si", "1d", 0, 0, 0.5], ["Si", "2g", 0, 0.5, 0.8732]]}}, "values": {"formation_energy_eV_per_atom": -1.029, "energy_above_hull_meV_per_atom": 0, "cohesive_energy_eV_per_atom": 5.89, "band_gap_eV": 0.0, "states_at_fermi_level_per_eV_per_atom": 0.4, "unenhanced_sommerfeld_coefficient_mJ_per_K2_per_mol_of_atoms": 0.95, "density_g_per_cm3": 9.22, "volume_Å3_per_atom": 16.76, "magnetic_order": "antiferromagnetic", "kind_of_order_is_decided_in_this_method": true, "net_moment_μB_per_formula_unit": 0.0, "formation_energy_with_spin_orbit_eV_per_atom": -1.025, "band_gap_with_spin_orbit_eV": 0.0, "states_at_fermi_level_with_spin_orbit_per_eV_per_atom": 0.42, "dimensions_of_bonding": 3, "is_polar": false, "nearest_neighbours_Å": {"Fe–Si": 2.42, "Pt–Si": 2.42, "Y–Si": 3.13}, "neighbours": {"Y": "8 Si (4 at 3.13 and 4 at 3.24 Å), 6 Pt (4 at 3.15 and 2 at 3.22 Å) and 2 Fe at 3.22 Å [1 more Si at 3.78 Å]", "Fe": "4 Si at 2.42 Å, 4 Pt at 2.90 Å and 4 Y at 3.22 Å", "Pt1": "4 Si at 2.42 Å, 4 Fe at 2.90 Å and 4 Y at 3.22 Å", "Pt2": "5 Si at 2.42 Å and 4 Y at 3.15 Å", "Si1 and Si2": "4 Pt at 2.42 Å, 4 Si at 2.90 Å and 4 Y at 3.24 Å", "Si3": "3 Pt at 2.42 Å, 2 Fe at 2.42 Å and 4 Y at 3.13 Å"}, "shortest_distances_of_other_pairs_Å": {"Pt–Pt": 3.87}, "lowest_mixture_of_other_formulas": [{"formula": "YPt2Si2", "space_group": "P4/nmm", "share_of_atoms": 0.5, "formation_energy_eV_per_atom": -1.167, "structure_is_from": "the Materials Project"}, {"formula": "YPtSi", "space_group": "Pmmn", "share_of_atoms": 0.3, "formation_energy_eV_per_atom": -1.292, "structure_is_by_analogy": true}, {"formula": "FeSi", "space_group": "P2_13", "share_of_atoms": 0.2, "formation_energy_eV_per_atom": -0.276, "structure_is_from": "the Materials Project"}], "energy_above_that_mixture_meV_per_atom": -2}, "run_times": {"relaxation_and_ground_state": ["The learned potential PET-OMat, first guess at the structure, which DFT may not use (10 atoms): 8 s on 4 vCPUs (AMD EPYC).", "r²SCAN single point, 12 runs: from 8 s (10 atoms, 196 k-points, light settings) to 64 s (20 atoms, 100 k-points, spin-polarised, light settings) on 4 vCPUs (AMD EPYC), summing to 5.2 min.", "r²SCAN single point, 11 runs (spin-polarised): from 14 s (20 atoms, 100 k-points, light settings) to 54 s (20 atoms, 280 k-points) on 16 vCPUs (AMD EPYC), summing to 4.8 min.", "r²SCAN relaxation, 5 runs: from 13 s (10 atoms, 256 k-points, spin-polarised, 6 steps) to 53 s (20 atoms, 135 k-points, spin-polarised, 5 steps) on 16 vCPUs (AMD EPYC), summing to 2.5 min.", "r²SCAN single point with band energies (20 atoms, 280 k-points, bands at 138 k-points, spin-polarised): 2.0 min on 16 vCPUs (AMD EPYC).", "r²SCAN single point with density of states (20 atoms, 60 k-points, 480-point k-mesh for the density of states, spin-polarised): 43 s on 16 vCPUs (AMD EPYC).", "r²SCAN+SOC single point with density of states (20 atoms, 60 k-points, 480-point k-mesh for the density of states): 1.8 min on 16 vCPUs (AMD EPYC).", "Together these used 3.5 vCPU-hours."]}}